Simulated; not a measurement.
{"formula": "Ta4Ru", "space_group": "I4/m", "property": "optical response and colour of a metal", "method": {"name": "r²SCAN", "program": "dft", "known_error": "In our tests on 21 metals, its reflectance near 633 nm missed the measured one by 4 percentage points in the median, but by 19 to 28 in copper, TiN and AuAl₂, and in an earlier test by 38 in VN."}, "notes": ["The spectrum is that of independent particles, without local fields or spin–orbit coupling. The free electrons' damping isn't calculated, but taken as 0.1 eV. The transitions between bands are smeared by 0.1 eV, and their lifetimes, which would smooth peaks and dips, are left out.", "A reflectance is a flat surface's at normal incidence, and the colour is that of its mirror reflection in daylight. They and ε are means over polarisations. The film is free-standing and has that mean ε, and the sunlight is AM1.5G. The sphere is far smaller than the wavelength, and a value for a range is a mean over photon energy.", "The lowest plasmon is taken as the first energy at which ε₁ rises through zero with an ε₂ under 2, or under 5 if that zero is sharp. The strongest peak of energy loss can lie far higher. Over 8 eV ε₁ often grazes zero, so the plasmon can be many eV wide, and another zero could have counted. Its energy hasn't been tested against measurement."], "structure": {"cell": {"a": 7.291, "c": 3.2}, "sites": [["Ta", "8h", 0.2057, 0.4042, 0], ["Ru", "2a", 0, 0, 0]], "relaxed_in": "r²SCAN", "starting_structure": "a calculated one from the Alexandria database"}, "values": {"unscreened_plasma_energy_of_free_electrons_eV": 5.24, "least_unscreened_plasma_energy_over_polarisations_eV": 4.85, "polarisation_of_plasmon_and_onset": "along c", "lowest_plasmon_eV": 9.85, "interband_onset_eV": null, "reflectance_percent": {"450 nm": 55, "550 nm": 56, "633 nm": 59, "650 nm": 60}, "permittivity_at_633_nm": {"ε1": -2.9, "ε2": 25}, "interband_ε2": {"0.5 eV": 100, "0.75 eV": 63, "1 eV": 47, "1.25 eV": 37, "1.5 eV": 31, "2 eV": 24, "3 eV": 19, "5 eV": 13}, "plasmonic_quality_−ε1/ε2_at_633_nm": 0.12, "colour_CIELAB": {"L*": 80, "a*": 1, "b*": 2, "C*": 2}, "sunlight_absorbed_by_an_opaque_piece_percent": 36, "daylight_through_a_10_nm_film_percent": 19, "width_of_hyperbolic_range_eV": 0.0, "absorption_of_a_small_sphere_in_water_um2_per_um3": {"400 to 700 nm": 12, "700 to 1350 nm": 4.0}, "mean_interband_ε2_from_800_to_2500_nm": 52}, "ground_state": {"method": "r²SCAN", "program": "dft", "energy_above_hull_meV_per_atom": 8, "magnetic_order": "none"}, "notes_on_the_results": {"notes": ["The free electrons' plasma energy is 5.24 eV (4.9 across c and 6.0 along c). The plasmon is given for light polarised along c, where the crystal conducts best. That polarisation's ε₁ first rises through zero at 4.87 eV, but with an ε₂ of 12 that is too damped to count as a plasmon. The lowest zero that is sharp, or has little loss, is the plasmon at 9.85 eV.", "For light polarised along c, the ε₂ of the transitions between bands is already over 1 at 0.3 eV, the lowest energy that is looked at, so no onset is given. A clear window, in which it stays under 1 just above the plasmon, is looked for only where the plasmon lies under 5 eV.", "At 633 nm, by axis, ε is 0.34 + 24i across c and −9.4 + 26i along c. Depending on the polarisation, it reflects 57% across c and 65% along c, a contrast of 9 points by the unrounded values.", "The absorption of a small sphere of it in water has no strong, clear peak between 0.5 and 5 eV, but rises to 40 μm² per μm³ by 5 eV. The sphere's plasmon needs ε₁ near −3.5 and a small ε₂.", "From 1.93 eV to 2.51 eV, ε₁ is negative for one polarisation and positive for another, and that is the widest of several such stretches. But to count as hyperbolic it has to be larger in size than ε₂ in both, and no such range is 0.05 eV wide. Within that stretch it comes nearest at 2.32 eV, where ε is 4.2 + 24i across c and −6.1 + 19i along c."]}, "run_times": {"this_property": ["r²SCAN single point with independent-particle optics (5 atoms, 648 k-points, 51 empty bands): 6.0 min on 4 vCPUs (AMD EPYC)."]}}